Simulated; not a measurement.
{"formula": "Ti3Ni2Au3", "space_group": "P-62m", "property": "plasma frequency and Fermi velocity", "method": {"name": "r²SCAN", "program": "The DFT code and BoltzTraP2 26.3.1", "known_error": "In our tests on 28 metals, its plasma frequencies missed the measured ones by 13% in the median and were mostly too high, most of all in the magnets Fe and FeSn, at 1.7 and 2.6 times the measured."}, "notes": ["BoltzTraP2 interpolated the bands from 154 irreducible k-points. The sums over the Fermi surface are at 300 K, without spin–orbit coupling. The plasma frequency is Drude's, unscreened. All electrons are taken to have one mean free path λ, which isn't calculated. Correlations that make electrons heavier are left out."], "values": {"plasma_frequency_eV": 2.99, "rms_fermi_velocity_1e5_m_per_s": 2.78, "resistivity_times_mean_free_path_1e-16_ohm_m2": 17.2, "lowest_plasma_frequency_eV": 1.89, "highest_plasma_frequency_eV": 4.44, "resistivity_times_mean_free_path_along_best_axis_1e-16_ohm_m2": 8.77, "resistivity_times_mean_free_path_along_worst_axis_1e-16_ohm_m2": 33.0}, "structure": {"cell": {"a": 6.767, "c": 3.065}, "sites": [["Ti", "3f", 0.4146, 0, 0], ["Ni", "2d", "1/3", "2/3", 0.5], ["Au", "3g", 0.7559, 0, 0.5]], "relaxed_in": "r²SCAN", "starting_structure": "a calculated one from the Alexandria database"}, "ground_state": {"method": "r²SCAN", "program": "dft", "energy_above_hull_meV_per_atom": 24, "magnetic_order": "none"}, "notes_on_the_results": {"notes": ["The plasma frequency is 1.89 eV in the ab plane and 4.44 along c, with a root mean square of 2.99. On their own k-mesh, these sums have 0.67 states per eV and atom at the Fermi level.", "The resistivity times λ is 33.0 × 10⁻¹⁶ Ω m² in the ab plane and 8.77 along c, with a harmonic mean of 17.2."]}, "run_times": {"this_property": ["r²SCAN single point with band energies, 2 runs (8 atoms, 468 k-points): 25 s (bands at 64 k-points) and 37 s (bands at 154 k-points) on 4 vCPUs (AMD EPYC).", "r²SCAN single point with band energies (8 atoms, 468 k-points, bands at 320 k-points): 18 s on 16 vCPUs (AMD EPYC).", "BoltzTraP2, band interpolation and Boltzmann transport, 2 runs (8 atoms, 7 bands): 6 s (64 irreducible k-points) and 7 s (154 irreducible k-points) on 4 vCPUs (Intel Xeon).", "Together these used 9.8 vCPU-minutes."]}}